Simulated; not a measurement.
{"formula": "Ba2PCl", "space_group": "R-3m", "property": "refractive index and optical absorption", "method": {"name": "r²SCAN+rVV10 by independent particles, moved to HSE06's gap, without excitons, local fields, phonons or spin–orbit coupling", "program": "dft", "known_error": "In our tests on 54 crystals with direct gaps over 1.2 eV, it missed the refractive index measured below the gap by 3% on average, while Abbe numbers were about a quarter too high, and absorption near the edge was often only half the measured."}, "notes": ["The onsets share the error of HSE06's gap. In our tests on 150 semiconductors to which it gave 1 to 4 eV, HSE06 missed the measured gap by 0.3 eV on average, and was up to about 1 eV too narrow in ionic ones.", "Coordinates of k are in the reciprocal axes of the conventional cell.", "The remaining notes are on the crystal's structure and ground state.", "The gap in r²SCAN+rVV10 is typically 20 to 30% too narrow, by our tests."], "structure": {"cell": {"a": 4.644, "c": 22.351}, "sites": [["Ba", "6c", 0, 0, 0.2579], ["P", "3a", 0, 0, 0], ["Cl", "3b", 0, 0, 0.5]], "relaxed_in": "r²SCAN+rVV10", "starting_structure": "a measured one from the Crystallography Open Database"}, "values": {"refractive_index_at_long_wavelengths": 2.31, "electronic_permittivity": 5.35, "refractive_index_at_589_nm": 2.67, "refractive_index_at_589_nm_by_polarisation": {"across c": 2.67, "along c": 2.65}, "birefringence_at_long_wavelengths": 0.017, "birefringence_at_589_nm": 0.023, "abbe_number": null, "onset_of_direct_absorption_at_1_per_μm_eV": 1.85, "onset_above_band_gap_eV": 0.01, "onset_of_direct_absorption_at_10_per_μm_eV": 2.52, "direct_absorption_at_589_nm_per_μm": 6.7, "efficiency_of_an_ideal_solar_cell_0.5_μm_thick_by_direct_absorption_percent": 25.8}, "ground_state": {"method": "r²SCAN+rVV10", "program": "dft", "energy_above_hull_meV_per_atom": 0, "magnetic_order": "none"}, "notes_on_the_results": {"notes": ["Every transition is moved up by 0.50 eV, which makes the least direct gap 1.83 eV, as in HSE06. That is also its band gap.", "The transition across r²SCAN+rVV10's least direct gap, at the zone-boundary point k = (0, 0.5, 1), is weak: its Kane energy 2|p|²/m is 0.43 eV, as a mean over polarisations (0.65 across c and 0.00 along c). No transition at that point up to 3.0 eV higher has a mean Kane energy of 1 eV.", "Some polarisation reaches 1 per μm at 1.83 eV, and at 1.93 eV all of them do, a spread of 0.10 eV. By axis, it is first reached at 1.83 eV across c and 1.93 eV along c.", "Up to 9 eV, the mean ε₂, smoothed, has 5 peaks, of which the lowest in energy and the most prominent are 3.9 at 3.1 eV, 4.5 at 4.2 eV, 5.5 at 5.8 eV and 5.5 at 6.9 eV.", "Light of 589 nm lies above the direct gap, so the index there is the real part of a complex one, which we haven't tested and which can change fast with the wavelength. The mean index doesn't rise from 656 nm to 486, where it is 2.73 and 2.68, so it has no Abbe number.", "Sunlight (AM1.5G) offers 18.7 mA/cm² above the band gap of 1.83 eV, of which a film 500 nm thick on a mirror, with no reflection at its front, absorbs 18.3. With only the radiative loss of a perfect absorber with that gap, a film's efficiency would be 25.8%."]}, "run_times": {"this_property": ["HSE06 single point with band energies (4 atoms, 108 k-points, bands at 2 k-points): 10 s on 16 vCPUs (AMD EPYC).", "r²SCAN+rVV10 single point with independent-particle optics, 2 runs (4 atoms, 108 k-points): 10 s (1 k-point for the optics, 18 empty bands) and 79 s (35 empty bands) on 4 vCPUs (AMD EPYC).", "Together these used 8.6 vCPU-minutes."]}}